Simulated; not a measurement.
{"formula": "Bi2MgS4", "space_group": "C2/m", "property": "Bader charges", "method": {"name": "r²SCAN, with Bader's analysis of the density", "program": "our DFT code", "known_error": "In our tests on over 100 crystals, our DFT code's and VASP's mean charges of an element differed by 0.01 e in the median, and by about 0.3 e at most, in perchlorates, where our DFT code's match a calculation with all the electrons."}, "notes": ["Sites are numbered by element in the order of the structure's list, and are given only where an element's atoms differ by 0.05 e or more.", "A Bader charge is not an oxidation state: in a salt it's usually smaller, and in an alloy it also counts how the atoms share the space.", "Our own script averages the atoms' charges, and gives any maximum of the density on a bond between two like atoms of a non-metal or metalloid to those atoms.", "The values leave out spin–orbit coupling.", "The remaining notes are on the crystal's structure and ground state.", "Without spin–orbit coupling, the gap in r²SCAN of a compound of Pb, Bi or Po can be far wider than the real one, as it is in PbTe and Bi₂Te₃.", "With spin–orbit coupling a gap in r²SCAN is usually too narrow, so it needn't be nearer the real one than the gap without."], "values": {"mean_charges_e": {"Bi": 1.36, "Mg": 1.7, "S": -1.11}, "charges_of_unlike_sites_e": {"S1": -1.04, "S2": -1.05, "S3": -1.14, "S4": -1.19}, "mean_basin_volumes_Å3": {"Bi": 23.2, "Mg": 5.9, "S": 29.6}}, "structure": {"cell": {"a": 12.774, "b": 3.919, "c": 15.033, "beta": 114.83}, "sites": [["Bi", "4i", 0.222, 0, 0.37], ["Bi", "4i", 0.3532, 0, 0.1367], ["Mg", "2a", 0, 0, 0], ["Mg", "2c", 0, 0, 0.5], ["S", "4i", 0.0099, 0, 0.1717], ["S", "4i", 0.1659, 0, 0.6766], ["S", "4i", 0.3441, 0, 0.9605], ["S", "4i", 0.3936, 0, 0.5476]], "relaxed_in": "r²SCAN", "starting_structure": "a calculated one from the Open Quantum Materials Database"}, "ground_state": {"method": "r²SCAN", "program": "our DFT code", "energy_above_hull_meV_per_atom": 0, "magnetic_order": "none"}, "run_times": {"this_property": ["Our DFT code, r²SCAN single point with Bader charges (14 atoms, 144 k-points): 8 s on 16 vCPUs (AMD EPYC)."]}}